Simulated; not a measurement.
{"formula": "InAsO3", "space_group": "Pnma", "property": "effective masses", "method": {"name": "r²SCAN without spin–orbit coupling or phonons, as the bare bands' conductivity masses, averaged over each edge's carriers at 300 K", "program": "The DFT code and BoltzTraP2 26.3.1", "known_error": "In our tests against HSE06 with spin–orbit coupling, r²SCAN's mean masses were 8% off for the electrons of 12 semiconductors and 13% off for the holes of nine, which were mostly too light."}, "notes": ["A carrier's mass is the harmonic mean over directions.", "The distance to the next band is the least at one k-point, among the states within 0.1 eV of the edge.", "Coordinates of k are in the reciprocal axes of the conventional cell.", "The remaining notes are on the crystal's structure and ground state.", "The gap in r²SCAN is typically 20 to 30% too narrow, by our tests."], "structure": {"cell": {"a": 6.139, "b": 7.914, "c": 5.156}, "sites": [["In", "4a", 0, 0, 0], ["As", "4c", 0.0129, 0.25, 0.4782], ["O", "4c", 0.0629, 0.25, 0.8217], ["O", "8d", 0.1806, 0.076, 0.3668]], "relaxed_in": "r²SCAN", "starting_structure": "a calculated one from the Alexandria database"}, "values": {"electron_mass_mₑ": 0.88, "electron_masses_by_direction_mₑ": {"along c": 0.75, "along a": 0.91, "along b": 1.0}, "electron_density_of_states_mass_mₑ": 1.4, "effective_density_of_conduction_states_at_300_K_per_cm3": 3.9e+19, "conduction_bottom_at": "near k = (0.2, 0, 0)", "distance_to_the_next_conduction_band_eV": 0.8, "hole_mass_mₑ": 2.7, "hole_masses_by_direction_mₑ": {"along a": 1.8, "along c": 3.2, "along b": 4.2}, "hole_density_of_states_mass_mₑ": 4.1, "effective_density_of_valence_states_at_300_K_per_cm3": 2.1e+20, "valence_top_at": "near k = (0, 0.42, 0)", "distance_to_the_next_valence_band_eV": 0.0}, "ground_state": {"method": "r²SCAN", "program": "dft", "energy_above_hull_meV_per_atom": 43, "magnetic_order": "none"}, "run_times": {"this_property": ["r²SCAN single point with band energies, 5 runs (20 atoms, 36 k-points): from 8 s (bands at 45 k-points) to 22 s (bands at 320 k-points) on 16 vCPUs (AMD EPYC), summing to 74 s.", "r²SCAN single point with band energies, 2 runs (20 atoms, 36 k-points): 9 s (bands at 1 k-point) and 16 s (bands at 31 k-points) on 4 vCPUs (AMD EPYC).", "BoltzTraP2, band interpolation and Boltzmann transport (20 atoms, 6 bands, 535 irreducible k-points): 15 s on 4 vCPUs (AMD EPYC).", "Together these used 22 vCPU-minutes."]}}